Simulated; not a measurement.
{"formula": "MgPd3B", "space_group": "Cc", "property": "orbital make-up of the electronic states", "method": {"name": "r²SCAN, with Löwdin's projections of the states", "program": "our DFT code", "known_error": "In our tests on 61 crystals, our DFT code and VASP agreed within 0.05 eV on a centre and 1 point on a share nine times in ten, but another choice of orbitals often changes a share by 10 to 60% of itself, and typically moves a centre by 0.1 eV, or by 0.3 for an early metal's d and 0.7 for a metal's p."}, "notes": ["Our DFT code projects the states on free atoms' orbitals, made orthogonal by Löwdin's method, and our own script averages over energy, so counts and shares are approximate.", "A shell's centre is the mean energy of the middle 80% of its filled states, over all its element's atoms, and its marks are the means around their 10% and 90% points. Its count includes its share of the bonds, so a formally empty shell has one too.", "Energies are from the Fermi level, and states are counted down to −12 eV, or −17 for B 2p. A shell may have gaps between its marks, so its centre is a mean and needn't be a level. Weight in a distant band can pull a mark far out, and the centre too.", "Densities of states are of both spins, and are converged to about 5%, except beside narrow peaks and in dips. Those at the Fermi level are averaged over about 0.1 eV, so beside a steep edge they take in its tail.", "The rest of the states lies in shells that aren't named, such as most elements' outer s, or in no orbital, as between the atoms. Most metals' empty p shells aren't projected on, so their neighbours' counts and shares take in part of that weight."], "structure": {"cell": {"a": 9.617, "b": 5.708, "c": 5.578, "beta": 114.46}, "sites": [["Mg", "4a", 0, 0.2007, 0], ["Pd", "4a", 0.0223, 0.2999, 0.5269], ["Pd", "4a", 0.2444, 0.0561, 0.4054], ["Pd", "4a", 0.2627, 0.4271, 0.048], ["B", "4a", 0.2956, 0.2535, 0.7445]], "relaxed_in": "r²SCAN", "starting_structure": "a calculated one from the Open Quantum Materials Database"}, "values": {"filled_shells": {"Pd 4d": {"electrons_per_atom": 9.3, "centre_eV": -3.47, "lower_mark_eV": -5.6, "upper_mark_eV": -1.8}, "B 2p": {"electrons_per_atom": 2.5, "centre_eV": -4.53, "lower_mark_eV": -6.4, "upper_mark_eV": -1.0}}, "states_at_the_fermi_level_per_eV_per_atom": 0.21, "mean_states_per_eV_per_atom_in_ranges_from_the_fermi_level": {"−1.5 to 0 eV": 0.34, "−0.3 to 0 eV": 0.23, "0 to 0.3 eV": 0.19, "0 to 1.5 eV": 0.26}, "shares_at_the_fermi_level_percent": {"Pd 4d": 38, "B 2p": 23, "the rest": 39}, "states_at_the_fermi_level_per_eV_per_atom_of_its_element": {"Pd 4d": 0.13, "B 2p": 0.24}}, "ground_state": {"method": "r²SCAN", "program": "our DFT code", "energy_above_hull_meV_per_atom": 51, "magnetic_order": "none"}, "notes_on_the_results": {"notes": ["Within 1.5 eV of the Fermi level the density of states, per eV and atom and averaged over about 0.1 eV, is highest (0.68) at the lower end of that range. Within 1.5 eV of the Fermi level it is lowest (0.18) at +0.25 eV."]}, "run_times": {"this_property": ["Our DFT code, r²SCAN single point with density of states (10 atoms, 448 k-points, 2,548-point k-mesh for the density of states): 88 s on 16 vCPUs (AMD EPYC)."]}}